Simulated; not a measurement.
{"material": "amorphous SiO₂/largely crystalline HfO₂ with an oxide layer of 50% Eu and 50% La", "family": "dipole layers between amorphous silica and largely crystalline hafnia", "design": {"dopant": "La", "codopant": "Eu", "share": 50}, "added_cations_1e14_per_cm2": {"Eu": 3.63, "La": 3.63}, "method": "Learned potentials made this structure. NEP89 quenched the two films, and PET-MAD relaxed them, and then, with every mass set to 25 u, melted the middle of the stack at 5000 K, held it at 3200 K for 4.5 ps, cooled it to 1400 K in 9 ps and then to 100 K, and relaxed it. r²SCAN in VASP at 420 eV (PAW, Γ point, dipole correction) then relaxed it for up to 12 steps, towards 0.12 eV/Å. Atoms tagged 0 stayed where the potentials put them, and those tagged 2 moved as one body. A threshold shift is the vacuum step of a blank, which is the same stack with a layer of HfO₂, less this stack's. The learned potential is poor for open 4f shells, so it melted Y in place of Eu, and only the DFT relaxation tells the two apart. There Eu is trivalent, with its 4f electrons held in the core, so their levels are left out of the gap. Our DFT code has no PAW file of Eu, Gd or Yb with 4f in the core, so VASP calculated these cells. The undoped ones are our DFT code's.", "check_against_measurements": "This method missed its check: for six elements, differences between mean shifts were 0.32 V off, where 0.25 was allowed and predicting no change gives 0.44. That supports a large change's direction, and not its size. The other quantities are unchecked. No measured shift was compared for Eu.", "limits": "There is no silicon channel, gate metal or fixed charge, and the layer was put at the interface by hand. The potentials have no explicit long-range electrostatics. PET-MAD's energies favour large dipoles more than r²SCAN's do, so it probably exaggerates differences between layers. The slab's free faces can set its gap. The melt's height is fixed by an assumed volume for each oxide, which the added thickness mostly repeats.", "note": "This is one small glass. Its step scatters from glass to glass by 0.6 to 1.2 V, depending on the layer, so only the mean of many is a prediction. A state's shares are of its weight inside VASP's PAW spheres, and another division would give other shares.", "zero_of_the_shifts": "The blank only adds HfO₂ to HfO₂, which should shift nothing, yet its vacuum step lies 0.26 ± 0.05 V from that of the stack with no layer, for an unknown cause. So the zero of these shifts is unsure by about that much, and those from the blank were mostly more negative than the measured ones.", "threshold_shift_of_all_cells_V": {"mean": -0.536, "standard_error": 0.068, "cells": 127, "mean_from_the_stack_with_no_layer": -0.275}, "r2SCAN": {"vacuum_step_hafnia_less_silica_eV": -2.214, "slab_gap_eV": 3.273, "highest_filled_state_shares": {"Si": 0.01, "O": 0.96, "Hf": 0.01, "La": 0.01, "Eu": 0.02}, "lowest_empty_state_shares": {"Si": 0.0, "O": 0.15, "Hf": 0.85, "La": 0.0, "Eu": 0.0}, "threshold_shift_V": 0.348, "largest_force_left_eV_per_angstrom": 0.306, "dopants": {"Eu": {"effective_coordination_number": 5.49, "oxygen_bond_angstrom": 2.332, "share_of_its_oxygens_on_Si": 0.61, "share_of_its_oxygens_on_Hf": 0.33}, "La": {"effective_coordination_number": 5.23, "oxygen_bond_angstrom": 2.415, "share_of_its_oxygens_on_Si": 0.5, "share_of_its_oxygens_on_Hf": 0.38}}, "Si_O_Si_bridges": 39, "oxygens_on_one_Si": 18, "O_O_bonds": 0}, "structure_from_the_learned_potentials": {"cell_angstrom": [10.5, 10.5, 29.0], "elements": "Si O O O O Si O Si O O O O O O O O Si O O O O Si Si O Si Si Si Si O O O O O O O O O Si O O O Si Si O O O Si O Si Si Si Si O O Si O O O O O O O Si Si O O Si Si O Si O O O O O O O Hf O O O O O O Hf Hf Hf Hf Hf Hf Hf O O Hf Hf Hf Hf Hf Hf Hf Hf Hf Hf O O O O O Hf O O O Hf O O Hf O O O O O O O O O O O O O Hf O O Hf O O O O O Hf O O O O O O O O La Eu La O Eu O O O Eu O Eu O La O O O La", "tags": "00000110011001011111111110001000100000011011111001110100100101001111111022111212111212111222212111111221221221112122111222122212221122221112211211111111111111111111", "positions_angstrom": [[9.438, 1.567, 7.296], [3.667, 6.087, 7.456], [10.252, 8.343, 5.676], [7.912, 2.169, 7.449], [0.241, 3.894, 8.578], [1.324, 5.473, 12.262], [6.332, 9.481, 15.653], [0.986, 3.529, 7.204], [6.335, 0.138, 7.211], [6.861, 5.697, 11.479], [6.791, 0.586, 11.454], [3.45, 8.221, 8.979], [4.907, 9.695, 5.319], [1.264, 2.008, 10.969], [9.073, 8.654, 8.175], [2.09, 4.036, 12.458], [1.531, 2.529, 12.5], [8.991, 9.565, 16.0], [2.807, 1.739, 13.247], [4.576, 10.365, 13.441], [2.417, 6.616, 12.155], [6.287, 7.048, 10.772], [7.541, 9.738, 16.648], [0.53, 5.314, 10.839], [10.013, 4.886, 9.673], [6.342, 1.71, 7.566], [2.511, 9.424, 8.389], [1.383, 8.343, 5.879], [0.317, 5.643, 13.563], [2.467, 2.821, 7.327], [5.47, 8.047, 7.259], [5.261, 2.635, 6.75], [6.332, 3.216, 10.861], [9.355, 0.16, 6.516], [1.267, 4.969, 6.53], [10.402, 2.577, 6.44], [9.43, 6.233, 8.916], [3.481, 10.419, 5.731], [10.253, 1.352, 8.69], [1.796, 10.332, 9.518], [5.357, 6.582, 9.49], [2.72, 5.62, 6.209], [4.31, 1.307, 12.767], [8.762, 4.14, 10.411], [5.814, 1.622, 9.059], [5.535, 8.038, 11.805], [10.285, 9.264, 11.79], [7.583, 8.795, 5.931], [6.082, 9.27, 6.396], [5.937, 1.658, 10.644], [3.617, 6.733, 15.548], [9.049, 7.705, 9.482], [2.229, 6.995, 5.446], [1.174, 9.174, 12.611], [9.071, 9.065, 6.587], [2.196, 9.582, 5.161], [9.103, 9.204, 12.911], [1.453, 8.596, 7.485], [3.56, 4.339, 5.543], [7.576, 7.815, 10.131], [3.37, 10.364, 7.371], [10.116, 8.099, 10.644], [4.518, 7.212, 8.268], [3.714, 2.834, 6.23], [7.114, 6.092, 18.136], [7.799, 3.642, 12.912], [6.92, 2.713, 13.961], [7.47, 4.197, 11.41], [10.066, 0.132, 10.956], [0.603, 0.875, 9.99], [4.377, 1.416, 11.168], [3.457, 1.497, 5.3], [0.27, 9.667, 21.813], [3.775, 1.893, 22.021], [0.177, 8.597, 18.145], [1.996, 10.047, 15.715], [5.603, 0.486, 19.646], [7.274, 0.421, 23.402], [5.517, 3.192, 20.162], [7.269, 9.667, 21.814], [3.98, 3.405, 18.017], [5.546, 5.709, 20.011], [2.034, 3.504, 20.027], [5.521, 6.828, 23.832], [7.227, 4.569, 19.679], [3.773, 0.419, 23.4], [9.032, 2.069, 18.166], [7.331, 9.853, 19.69], [1.981, 7.56, 18.23], [2.022, 8.258, 22.297], [9.022, 3.011, 22.317], [9.02, 4.385, 23.786], [2.023, 1.571, 23.837], [9.128, 7.124, 18.38], [5.522, 8.258, 22.297], [0.231, 9.989, 19.658], [1.942, 2.078, 18.275], [5.512, 1.914, 18.146], [5.321, 7.134, 18.571], [3.916, 4.461, 19.741], [3.698, 10.013, 19.689], [7.271, 5.677, 23.412], [3.771, 5.678, 23.411], [5.585, 8.484, 20.11], [9.021, 6.827, 23.832], [5.52, 9.632, 23.764], [8.958, 0.565, 19.756], [2.02, 4.385, 23.786], [5.523, 3.01, 22.318], [3.859, 8.71, 18.066], [0.176, 3.441, 18.163], [1.935, 0.637, 19.947], [0.271, 5.677, 23.41], [3.429, 6.221, 18.88], [3.77, 4.418, 21.832], [0.273, 0.421, 23.4], [7.407, 0.565, 17.687], [9.334, 2.389, 16.225], [0.616, 6.177, 18.767], [0.271, 4.419, 21.831], [5.521, 4.386, 23.786], [7.272, 4.42, 21.831], [2.057, 8.584, 20.095], [0.272, 1.896, 22.022], [9.025, 9.63, 23.765], [2.021, 6.827, 23.83], [0.298, 0.858, 18.021], [3.772, 7.141, 22.015], [0.271, 7.141, 22.014], [9.022, 8.256, 22.297], [8.989, 3.24, 20.126], [7.216, 3.178, 18.178], [2.024, 3.01, 22.317], [9.023, 1.57, 23.839], [7.271, 7.14, 22.014], [7.274, 1.895, 22.023], [9.299, 6.174, 16.571], [1.855, 2.565, 16.287], [0.108, 4.556, 19.785], [5.525, 1.57, 23.839], [2.023, 9.632, 23.766], [8.919, 5.747, 19.855], [8.973, 8.497, 20.133], [3.767, 9.666, 21.812], [3.59, 0.847, 18.142], [7.429, 8.608, 17.95], [0.374, 2.422, 13.619], [0.156, 4.074, 15.501], [7.06, 5.833, 15.815], [0.212, 0.596, 15.2], [3.886, 8.02, 14.617], [4.089, 9.98, 15.896], [5.311, 2.45, 13.416], [3.465, 5.331, 14.823], [6.572, 3.793, 15.158], [3.372, 8.405, 12.518], [5.13, 1.486, 16.274], [6.956, 9.817, 13.211], [2.211, 6.99, 16.355], [9.897, 7.639, 14.573], [7.522, 1.257, 14.178], [7.807, 7.151, 14.409], [4.973, 6.616, 16.553], [3.959, 3.25, 15.317]]}, "structure_after_r2SCAN": {"cell_angstrom": [10.5, 10.5, 29.0], "elements": "Si O O O O Si O Si O O O O O O O O Si O O O O Si Si O Si Si Si Si O O O O O O O O O Si O O O Si Si O O O Si O Si Si Si Si O O Si O O O O O O O Si Si O O Si Si O Si O O O O O O O Hf O O O O O O Hf Hf Hf Hf Hf Hf Hf O O Hf Hf Hf Hf Hf Hf Hf Hf Hf Hf O O O O O Hf O O O Hf O O Hf O O O O O O O O O O O O O Hf O O Hf O O O O O Hf O O O O O O O O La Eu La O Eu O O O Eu O Eu O La O O O La", "tags": "00000110011001011111111110001000100000011011111001110100100101001111111022111212111212111222212111111221221221112122111222122212221122221112211211111111111111111111", "positions_angstrom": [[9.438, 1.567, 7.296], [3.667, 6.087, 7.456], [10.252, 8.343, 5.676], [7.912, 2.169, 7.449], [0.241, 3.894, 8.578], [1.303, 5.444, 12.193], [5.993, 9.31, 15.48], [0.986, 3.529, 7.204], [6.335, 0.138, 7.211], [6.833, 5.584, 11.448], [6.713, 0.421, 11.378], [3.45, 8.221, 8.979], [4.907, 9.695, 5.319], [1.31, 2.037, 10.861], [9.073, 8.654, 8.175], [2.085, 4.021, 12.434], [1.512, 2.522, 12.394], [8.672, 9.532, 15.753], [2.746, 1.695, 13.163], [4.465, 10.288, 13.31], [2.368, 6.583, 11.96], [6.31, 6.95, 10.741], [7.228, 9.645, 16.413], [0.427, 5.23, 10.85], [9.955, 4.849, 9.64], [6.342, 1.71, 7.566], [2.511, 9.424, 8.389], [1.383, 8.343, 5.879], [0.31, 5.673, 13.498], [2.467, 2.821, 7.327], [5.47, 8.047, 7.259], [5.261, 2.635, 6.75], [6.292, 3.092, 10.869], [9.355, 0.16, 6.516], [1.267, 4.969, 6.53], [10.402, 2.577, 6.44], [9.43, 6.233, 8.916], [3.481, 10.419, 5.731], [10.253, 1.352, 8.69], [1.79, 10.305, 9.528], [5.344, 6.544, 9.478], [2.72, 5.62, 6.209], [4.242, 1.234, 12.654], [8.692, 4.065, 10.315], [5.776, 1.594, 9.028], [5.592, 7.942, 11.789], [10.302, 9.333, 11.728], [7.583, 8.795, 5.931], [6.082, 9.27, 6.396], [5.897, 1.539, 10.601], [3.384, 6.696, 15.228], [9.046, 7.699, 9.464], [2.229, 6.995, 5.446], [1.241, 9.271, 12.418], [9.071, 9.065, 6.587], [2.196, 9.582, 5.161], [9.247, 9.353, 12.974], [1.453, 8.596, 7.485], [3.56, 4.339, 5.543], [7.578, 7.747, 10.122], [3.37, 10.364, 7.371], [10.072, 8.132, 10.647], [4.518, 7.212, 8.268], [3.714, 2.834, 6.23], [6.845, 6.009, 17.842], [7.783, 3.539, 12.864], [6.835, 2.612, 13.88], [7.442, 4.084, 11.354], [10.034, 0.199, 10.918], [0.613, 0.885, 9.954], [4.309, 1.31, 11.061], [3.457, 1.497, 5.3], [-0.019, 9.537, 21.466], [3.486, 1.763, 21.675], [-0.111, 8.464, 17.828], [1.474, 9.85, 15.501], [5.303, 0.347, 19.34], [6.984, 0.291, 23.055], [5.218, 3.07, 19.857], [6.98, 9.537, 21.468], [3.775, 3.331, 17.7], [5.252, 5.564, 19.665], [1.756, 3.369, 19.704], [5.232, 6.698, 23.486], [6.935, 4.464, 19.348], [3.484, 0.289, 23.054], [8.742, 1.966, 17.872], [7.039, 9.753, 19.388], [1.696, 7.438, 17.921], [1.732, 8.128, 21.951], [8.733, 2.881, 21.971], [8.731, 4.255, 23.44], [1.734, 1.441, 23.49], [8.84, 7.009, 18.118], [5.233, 8.128, 21.951], [-0.066, 9.865, 19.321], [1.628, 1.95, 17.954], [5.246, 1.803, 17.861], [5.031, 7.021, 18.267], [3.626, 4.348, 19.398], [3.4, 9.9, 19.364], [6.982, 5.547, 23.065], [3.482, 5.548, 23.065], [5.297, 8.352, 19.796], [8.732, 6.697, 23.486], [5.231, 9.502, 23.418], [8.668, 0.429, 19.458], [1.73, 4.255, 23.44], [5.234, 2.88, 21.972], [3.534, 8.602, 17.775], [-0.1, 3.335, 17.859], [1.638, 0.483, 19.623], [-0.018, 5.547, 23.064], [3.138, 6.112, 18.568], [3.48, 4.288, 21.486], [-0.017, 0.291, 23.054], [7.101, 0.478, 17.433], [9.053, 2.356, 15.969], [0.344, 6.07, 18.498], [-0.019, 4.289, 21.484], [5.232, 4.256, 23.439], [6.983, 4.29, 21.485], [1.756, 8.445, 19.776], [-0.017, 1.766, 21.675], [8.735, 9.5, 23.419], [1.731, 6.697, 23.484], [-0.014, 0.765, 17.744], [3.483, 7.011, 21.669], [-0.018, 7.011, 21.667], [8.733, 8.126, 21.951], [8.723, 3.118, 19.813], [6.937, 3.06, 17.911], [1.734, 2.88, 21.971], [8.734, 1.44, 23.493], [6.982, 7.01, 21.668], [6.984, 1.765, 21.676], [9.076, 6.124, 16.298], [1.652, 2.513, 16.039], [-0.169, 4.437, 19.466], [5.235, 1.44, 23.493], [1.734, 9.502, 23.419], [8.64, 5.594, 19.538], [8.692, 8.366, 19.831], [3.478, 9.536, 21.466], [3.309, 0.764, 17.855], [7.173, 8.513, 17.699], [0.26, 2.438, 13.402], [-0.056, 4.031, 15.281], [6.846, 5.918, 15.405], [-0.223, 0.569, 14.82], [3.583, 8.006, 14.328], [3.663, 9.956, 15.6], [5.249, 2.362, 13.288], [3.398, 5.325, 14.443], [6.411, 3.754, 14.999], [3.336, 8.441, 12.112], [4.888, 1.428, 16.002], [6.898, 9.542, 13.167], [1.953, 6.823, 16.047], [9.962, 7.669, 14.546], [7.427, 1.15, 14.119], [7.79, 7.31, 14.091], [4.709, 6.615, 16.265], [3.796, 3.272, 15.083]]}, "run_times": ["melt and quench of 2 cells with the learned potential PET-MAD, 64 runs (164 atoms): 2,066 to 4,894 s each on 4 vCPUs (AMD EPYC, Intel Xeon).", "r²SCAN relaxation in VASP, 127 runs (164 atoms): 2,316 to 6,812 s each on 16 vCPUs (AMD EPYC, Intel Xeon).", "HSE06 single point in VASP, 4 runs (164 atoms): 1,960 to 2,099 s each on 16 vCPUs (AMD EPYC)."]}